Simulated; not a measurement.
{"formula": "Mg3Cr2Si3O12", "space_group": "Ia-3d", "property": "Bader charges", "method": {"name": "r²SCAN+U (U = 1 eV on Cr), with Bader's analysis of the density", "program": "our DFT code", "known_error": "In our tests on over 100 crystals, our DFT code's and VASP's mean charges of an element differed by 0.01 e in the median, and by about 0.3 e at most, in perchlorates, where our DFT code's match a calculation with all the electrons."}, "notes": ["A Bader charge is not an oxidation state: in a salt it's usually smaller, and in an alloy it also counts how the atoms share the space.", "Our own script averages the atoms' charges, and gives any maximum of the density on a bond between two like atoms of a non-metal or metalloid to those atoms.", "The remaining notes are on the crystal's structure and ground state.", "In our tests on oxides, the gap in r²SCAN with a U missed measured ones by 0.5 eV on average, and was about as often too wide as too narrow.", "r²SCAN+U can choose the wrong magnetic order, or give one to a crystal that really has none."], "caution": "The crystal's structure or ground state is in some doubt; see the notes after the results.", "structure": {"cell": {"a": 11.609}, "sites": [["Mg", "24c", 0.125, 0, 0.25], ["Cr", "16a", 0, 0, 0], ["Si", "24d", 0.375, 0, 0.25], ["O", "96h", 0.0338, 0.0541, 0.657]], "relaxed_in": "r²SCAN+U (U = 1 eV on Cr)", "starting_structure": "a calculated one from the Materials Project"}, "values": {"mean_charges_e": {"Mg": 1.79, "Cr": 1.93, "Si": 3.3, "O": -1.6}, "mean_basin_volumes_Å3": {"Mg": 5.1, "Cr": 7.3, "Si": 2.8, "O": 13.1}}, "ground_state": {"method": "r²SCAN+U", "program": "our DFT code", "energy_above_hull_meV_per_atom": 49, "magnetic_order": "antiferromagnetic", "kind_of_order_is_decided_in_this_method": false}, "notes_on_the_results": {"notes": ["The remaining notes are on the crystal's structure and ground state.", "The magnetic order is undecided, since the lowest states are too close to rank with confidence.", "The gap depends on the order: in r²SCAN+U and on the same k-points, another state, with a net moment of 1.5 μB per formula unit, has a gap that is 0.15 eV narrower."]}, "run_times": {"this_property": ["Our DFT code, r²SCAN+U single point with Bader charges (80 atoms, 4×4×4 k-mesh, spin-polarised): 94 s on 16 vCPUs (AMD EPYC)."]}}